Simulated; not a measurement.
{"material": "amorphous Sb₁₇Te₄₇Se₃₆", "nominal_atomic_percent": {"Sb": 17.0, "Se": 36.0, "Te": 47.0}, "how_its_cells_were_made": "A learned potential (a NEP) cooled 6 melts of about 100 atoms (starting temperature 1200 K) at 0.7 K/ps, under 0.3 GPa, and another, PET-MAD, annealed them. VASP, in r²SCAN+rVV10 without spin, then relaxed each glass's atoms and volume at 0 K. The melts were cooled under a load, which was chosen to bring six trial glasses near their measured densities. So fast a quench leaves more disorder than a real glass has, and the composition may really crystallise or unmix.", "cells": 6, "density": {"method": "The volume that VASP's r²SCAN+rVV10 gave after the learned potential's quench.", "known_error": "It was about 4% under the measured density in 32 chalcogenide glasses and films.", "g_per_cm3": 5.46}, "thermal_conductivity": {"method": "Calculated by the harmonic theory of Allen and Feldman, in r²SCAN+rVV10 without spin, by our plane-wave PAW DFT code. That relaxed each cell's atoms again at its volume, to 0.003 eV/Å, and found its force constants by perturbation theory, at 300 eV and Γ. They were interpolated to 4×4×4 wavevectors, with the long-ranged forces of the Born charges. Those forces are left out in cells 2, 3, 4, 5 and 6, where the filled and empty levels at that k-point, which may be a defect's, lie within 0.5 eV, and the levels there are smeared by 0.05 eV. A mode's diffusivity sums its couplings to the others by the heat flux, and we gave that sum's delta function a Gaussian's standard deviation of 0.27 to 0.29 meV, which is four spacings of the lower half of the modes. The modes have Bose–Einstein statistics, and the structure is frozen at every temperature. Anharmonicity, the long free paths of sound waves, any electrons' heat and a film's interfaces are left out.", "known_error": "It usually reads low, and it failed its check on changes. For about 35 chalcogenide glasses and films at room temperature, it gave a median of about 0.75 of the measured value, and 0.6 to 1.15 for eight in ten. Most bulk selenides read about 0.7, as did Ge₂Sb₂Te₅, the best-measured film, while one laboratory's films and two Te-rich glasses mostly read high. It followed the changes among bulk Ge–Ga–Se glasses, but among like tellurides it did worse than assuming none. Other temperatures are unchecked, and many such glasses soften or crystallise below 600 K.", "numerical_tests": "In tests on about ten chalcogenide cells, another k-point moved the value at 300 K by up to 4%, and the recommended 500 eV by about 1% at most. Leaving out the Born charges' forces lowered it by 2 to 6%. VASP's force constants, with our own sum, gave 7% more in one cell. Twice the atoms moved GeSe₂'s by −1 ± 3%.", "cautions": ["Some of these results are doubtful; see the notes after them."], "at_300_k_w_per_m_k": 0.151, "its_standard_error_over_the_cells": 0.005, "by_cell_at_300_k_w_per_m_k": {"1": 0.15, "2": 0.156, "3": 0.138, "4": 0.149, "5": 0.17, "6": 0.145}, "thermal_diffusivity_at_300_k_mm2_per_s": 0.124, "by_temperature_w_per_m_k": {"100 K": 0.142, "150 K": 0.148, "200 K": 0.15, "250 K": 0.151, "300 K": 0.151, "400 K": 0.152, "500 K": 0.152, "600 K": 0.152}, "notes_on_the_results": {"cautions": ["In cells 1, 2 and 4, some interpolated modes away from Γ are imaginary, and are left out."]}}, "minimum_thermal_conductivity": {"method": "Cahill and Pohl's formula, for comparison, with the speeds of sound from Voigt's averages of VASP's r²SCAN+rVV10 elastic constants. For those a learned potential proposed how the ions follow a strain.", "known_error": "It reads high. For about 35 chalcogenides, the value at 300 K was a median 1.3 times the measured one, and 1.1 to 2.1 for eight in ten. Such cells' Young's moduli average about 14% under the measured ones, so the speeds are probably a little low.", "longitudinal_and_transverse_speeds_km_per_s": [2.15, 1.12], "at_300_k_w_per_m_k": 0.23, "at_high_temperature_w_per_m_k": 0.24}, "thermodynamics": {"method": "Our harmonic sums over the same r²SCAN+rVV10 modes of our DFT code, at constant volume.", "known_error": "They weren't checked against measurements. They leave out anharmonicity, expansion, the glass transition and the configurational entropy.", "heat_capacity_j_per_g_k": {"100 K": 0.186, "150 K": 0.207, "200 K": 0.216, "250 K": 0.22, "300 K": 0.223, "400 K": 0.225, "500 K": 0.226, "600 K": 0.227}, "vibrational_entropy_at_300_k_j_per_k_and_mole_of_atoms": 48.9, "zero_point_energy_mev_per_atom": 18.8}, "vibrations": {"method": "Our sums over the same harmonic r²SCAN+rVV10 modes and Allen–Feldman diffusivities of our DFT code, with the cells pooled. A participation ratio is 1 where all atoms share a mode's energy equally.", "known_error": "They weren't checked against measurements. In four cells of various glasses, VASP's wavenumbers agreed within about 5 cm⁻¹ (root mean square). So small a cell describes the lowest band poorly, and overstates a localised mode's participation ratio.", "columns": ["per cent of the modes", "their mean diffusivity in mm²/s", "per cent of the conductivity at 300 K", "their mean participation ratio at Γ", "per cent of the infrared intensity at Γ, by the Born charges of cell 1"], "by_wavenumber_per_cm": {"0 to 20": [4.0, 0.446, 14.7, 0.45, 1.0], "20 to 40": [12.5, 0.264, 27.3, 0.5, 4.5], "40 to 60": [15.5, 0.19, 24.1, 0.49, 8.6], "60 to 80": [14.6, 0.13, 15.5, 0.44, 9.7], "80 to 100": [11.6, 0.088, 8.3, 0.34, 13.6], "100 to 120": [7.0, 0.054, 3.1, 0.2, 8.9], "120 to 140": [5.4, 0.036, 1.6, 0.14, 10.3], "140 to 160": [7.2, 0.035, 2.0, 0.14, 13.4], "160 to 180": [7.4, 0.03, 1.7, 0.14, 13.8], "180 to 200": [6.3, 0.021, 1.0, 0.13, 7.1], "200 to 220": [6.0, 0.014, 0.6, 0.09, 6.5], "220 to 240": [2.1, 0.003, 0.0, 0.04, 2.6], "240 to 260": [0.3, 0.0, 0.0, 0.02, 0.0]}}, "run_times": ["r²SCAN+rVV10 relaxation, perturbation theory with a field and Allen–Feldman sums in our DFT code (97 atoms): 1,146 s on 16 vCPUs (AMD EPYC).", "r²SCAN+rVV10 relaxation, perturbation theory and Allen–Feldman sums in our DFT code, 5 runs (97 to 103 atoms): 1,162 to 3,935 s each on 16 vCPUs (AMD EPYC)."]}